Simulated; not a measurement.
{"formula": "Sr3WN4", "space_group": "Pmn2_1", "property": "spontaneous polarisation and its reversal", "method": {"name": "r²SCAN, by the Berry phase along a path from a relaxed non-polar structure, at 0 K", "program": "The DFT code, with our own scripts for that structure, the path, the branch and the barrier", "known_error": "In our tests on 22 ferroelectric phases, the polarisation at 0 K was typically 28% from the one measured at finite temperature and usually too high, by half or more in all five with barriers under 5 meV per atom. At worst it was 6.6 times the measured one in SrBi₂Ta₂O₉ and 3.5 times in Sn₂P₂S₆, or 1.9 and 2.3 times other published values, which we took up only after seeing those misses. No measurement tests the barrier or the field."}, "notes": ["The polarisation is the change from the reference, a non-polar structure halfway to the reversed crystal, on the one branch that the Berry phase follows over 7 points of a path from there to the crystal, which are interpolated and not relaxed. It is the charge that this route carries, and one that moves other atoms, or turns whole molecules, can give another size or the opposite sign.", "The reference was relaxed with its symmetry held, and is given with its own axes, origin and order of sites.", "The shifts of the crystal's sites run from the reference to the crystal, and are measured from the mean of the N atoms.", "The reference is the top of the path. Another route could be easier.", "The ideal field comes from the path's steepest slope of the energy against the polarisation, with the whole crystal turning over at once. Real crystals switch at far lower fields, by moving the walls between domains, if they don't break down first.", "Of six far references that were found, DFT was given only the one that a learned potential, PET-OMat, chose after relaxing each itself. No value here is the potential's.", "References were sought only in the crystal's primitive cell. An antipolar order that needs a larger cell wasn't tried, and could lie far lower, even below the crystal.", "The values leave out spin–orbit coupling.", "The remaining notes are on the crystal's structure and ground state.", "The gap in r²SCAN is typically 20 to 30% too narrow, by our tests."], "caution": "Some of these results are doubtful; see the notes after them.", "structure": {"cell": {"a": 7.922, "b": 6.885, "c": 5.69}, "sites": [["Sr", "2a", 0, 0.1437, 0], ["Sr", "4b", 0.2433, 0.3255, 0.4989], ["W", "2a", 0, 0.821, 0.4662], ["N", "2a", 0, 0.0878, 0.5459], ["N", "2a", 0, 0.8161, 0.142], ["N", "4b", 0.2023, 0.692, 0.5525]], "relaxed_in": "r²SCAN", "starting_structure": "a calculated one from the Open Quantum Materials Database"}, "values": {"spontaneous_polarisation_μC_per_cm2": 69.3, "switching_barrier_upper_bound_meV_per_atom": 234, "polar_well_depth_upper_bound_meV_per_atom": 234, "ideal_switching_field_upper_bound_MV_per_cm": 51.8, "its_components_along_the_axes_μC_per_cm2": {"c": -69.3}, "quanta_between_branches_μC_per_cm2": {"c": 29.4}, "shifts_along_the_polarisation_Å": {"Sr1": 0.42, "Sr2": 0.42, "W": 0.61, "N1": 0.16, "N2": -0.39, "N3": 0.12}, "reference_band_gap_eV": 1.7, "reference_energy_above_the_crystal_meV_per_atom": 234, "reference_structure": {"space_group": "Pmmn", "origin_choice": 2, "cell": {"a": 4.875, "b": 8.427, "c": 7.146}, "sites": [["Sr", "2a", 0.25, 0.25, 0.1454], ["Sr", "4e", 0.25, 0.5057, 0.6797], ["W", "2b", 0.25, 0.75, 0.1814], ["N", "2a", 0.25, 0.25, 0.8182], ["N", "2b", 0.25, 0.75, 0.9191], ["N", "4e", 0.25, 0.5549, 0.3084]]}}, "ground_state": {"method": "r²SCAN", "program": "dft", "energy_above_hull_meV_per_atom": 49, "magnetic_order": "none"}, "notes_on_the_results": {"notes": ["The path has a gap at every point that was calculated.", "The search went on to far references, which take a large shear, or a shift of over 1.2 Å for some atom or 0.56 Å as a root mean square. Their paths' values are printed only for comparison, since a real crystal may well not switch by so long a route.", "A far one, in space group Cmcm, lies 254 meV per atom above the crystal. Its unrelaxed path's barrier is 254 meV per atom, and it carries 69.3 μC/cm².", "The remaining notes are on the crystal's structure and ground state.", "The crystal lies 49 meV per atom above another structure of this formula, one built by analogy with a form of Sr₃MoN₄, in space group C2/c."]}, "run_times": {"this_property": ["r²SCAN relaxation, 4 runs (16 atoms): from 11 s (36 k-points, 3 steps) to 28 s (36 k-points, 9 steps) on 4 vCPUs, summing to 74 s.", "r²SCAN single point, 2 runs (16 atoms): 20 s (144 k-points) and 34 s (128 k-points) on 4 vCPUs.", "r²SCAN single point with band energies, 2 runs (16 atoms): 8 s (32 k-points, bands at 60 k-points) and 12 s (36 k-points, bands at 70 k-points) on 16 vCPUs (Intel Xeon).", "r²SCAN single point with band energies, 2 runs (16 atoms): 8 s (32 k-points, bands at 16 k-points) and 10 s (36 k-points, bands at 21 k-points) on 4 vCPUs (AMD EPYC).", "r²SCAN single point with Berry-phase polarisation, 8 runs (16 atoms, 175 k-points): 18 to 61 s each on 4 vCPUs, summing to 4.1 min.", "r²SCAN single point with Berry-phase polarisation, 9 runs (16 atoms, 175 k-points): 8 to 22 s each on 16 vCPUs, summing to 2.0 min.", "The learned potential PET-OMat, screening of polarisation-switching paths (16 atoms, 6 paths): 36 s on 4 vCPUs (AMD EPYC).", "Together these used 67 vCPU-minutes."]}}